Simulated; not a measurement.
{"subject": "A step of wet etching: the Si–Ge bond of SiF₃–Ge(SiH₃)₃, attacked in water by HF₂⁻, with 3 further water molecules", "context": "The cluster is a free molecule that stands for one site of SiGe, with no lattice to hold it. The etchant is met in buffered and dilute HF. Clusters and etchants are crossed systematically, so this needn't be a workable etch, and one step's rate isn't a film's etch rate.", "cluster_smiles": "F[Si:1](F)(F)[Ge:2]([SiH3])([SiH3])[SiH3]", "etchant_smiles": "[F-:3].F", "numbered_atoms": "1 is the centre, 2 leaves it, and 3 or an atom like it attacks. Protons on N, O, S and halogens are free to move, so the names are of the starting forms.", "total_charge": -1, "method": {"search": "A learned potential (OrbMol-v2), with a correction for the solvent that we fitted to DFT, searched at random for the complexes, intermediates and saddles, with protons passing directly or by way of the other molecules. It kept only paths on which the named etchant breaks the named bond, though a water may bind the centre too, and which leave the cluster's other bonds whole. So an attack by another of the molecules, on another bond or on a capping group may be faster. Most of that search ran on a quicker network that we taught to copy the potential, which then refined the lowest. All structures are closed shells, so no path by way of radicals, or of the solid's own electrons and holes, was searched.", "structures_and_vibrations": "B3LYP-D4 in PySCF, in a C-PCM continuum of water with SMD's radii (but at least 2 Å for metals), then converged the lowest candidates, followed each saddle downhill to both its ends by relaxations in short steps, and gave the vibrations, by differences of its forces. Its basis is def2-SVP on H to F, and def2-TZVP on heavier atoms without the main groups' f functions, with diffuse functions on N, chalcogens and halogens. Every structure, vibration and energy here is from DFT or beyond. ", "energies": "Final energies are single points by PySCF, in the def2-TZVPD basis with density fitting, in SMD's continuum of water at 25 °C, with SMD18's radii for Br and I and at least 2 Å for each metal. Elements past Kr have def2's scalar-relativistic core potentials, and there is no other relativity, no spin–orbit coupling and no counterpoise correction. The second continuum is C-PCM, with 1.2 times the van der Waals radii (1.32 Å for H, and at least 2.4 Å for metals) and no surface tensions. The values in a vacuum are on the same structures. There most ions with two or more negative charges don't bind their last electrons, which only the basis holds in. CCSD(T) is a composite estimate of its basis limit in a vacuum, with ωB97M-V's solvation energy added: Hartree–Fock in quadruple zeta, MP2's correlation extrapolated from triple and quadruple zeta (both by PySCF), and Psi4's DLPNO-CCSD(T) less its local MP2 in triple zeta, with its normal cut-offs, but for a tight one on pairs and looser ones on triples. The bases are jun-cc-pV(n+d)Z for H, B to F and Al to Cl, cc-pwCVnZ for the d block, and aug-cc-pwCVnZ less its highest diffuse shell for the heavier p block, with core potentials from Cu on. The d block's outer cores and the heavier p block's d shells are correlated, and other cores are frozen. On 14 small reactions of ours, the local approximation was 0.014 eV (0.6% of their mean size) from canonical CCSD(T) on average, and at most 0.04 eV (3%), and bound every complex a little too weakly.", "charges_and_bond_orders": "Charges, Wiberg's bond orders (both in intrinsic atomic orbitals) and frontier levels are ωB97M-V's in SMD. Atoms are numbered by their lines in that point's own structure, and angles are in degrees.", "free_energies": "A free energy adds to each method's energy the zero-point and thermal terms of a rigid rotor and harmonic oscillator, with Grimme's free-rotor entropy for soft modes, at 1 mol/L. Each state is the lowest arrangement that was found for it, with no symmetry number or entropy of conformers, so values are for one bond. Changes of conformer and of hydrogen bonds, the moves of protons away from an intermediate's centre or within the reactants' and products' complexes, and a metal's uptake of water are all taken to be fast.", "barriers_and_rates": "The barrier is the largest rise in free energy along the path, from the separate reactants, their complex, or any intermediate that is reached before that rise's top. B3LYP-D4, with estimated thermal terms, judges which minima off the path are so reached. But where such a minimum seemed deep enough to raise the barrier, and its way in lay within about 30 kJ/mol of that top, ωB97M-V at 25 °C settles it for all methods. Every method's barrier is along the path that is lowest by ωB97M-V, which needn't be its own lowest. Rates are Eyring's, with no tunnelling or recrossing. The continuum is that of pure water at 25 °C at every temperature, which is a rough stand-in for a hot or concentrated bath, and its own entropy is counted in the energy. Bringing molecules together costs a gas's entropy here, so a barrier from the separate reactants probably grows too fast with temperature, by roughly 15 kJ/mol in 100 K, and these rates give no reliable activation energy."}, "known_errors": "These calculations missed their check against measurements, in every method. On 31 measured rates of molecules in water, ωB97M-V's barriers are 13 kJ/mol (17%) off on average, which is over a hundredfold in rate. It orders 49 of 53 clearly different pairs of molecules' rates rightly, but its differences are about as far off as the measured ones are large. Against 19 etch rates of Si, Ge and their compounds, each taken as one site's barrier, it's 27 kJ/mol (30%) off, and orders only 16 of 21 clear pairs rightly, so it doesn't predict selectivities. Its 22 activation energies are 30 kJ/mol (51%) too low on average. No molecule tested an oxidation, fluoride's attack on Si, or any bond of Si or Ge but Si–O, and nothing tested HfO₂, ZrO₂, a low-k film or any III–V compound but AlN. For bonds of Ge, ωB97M-V rightly makes SiGe slower than Si in TMAH, but with a barrier 40 kJ/mol (46%) too high. That of Ge in H₂O₂ is 57 (83%) too high, which wrongly makes it slower than Si there, though it really etches far faster. In our own tests, three new searches in place of the one, with an earlier and less thorough way of following them up, moved 102 barriers by 4 kJ/mol (6%) on average, 13 of them by over 10, and by at most 26. Converging and vibrating the structures again in a triple-zeta basis on every atom moved 21 smaller cases' barriers by 1.2 kJ/mol (1.4%) on average, and by at most 4. The forces leave out the grid's response. Adding it, on a finer grid, moved 34 structures' free energies by 0.3 kJ/mol on average (0.4% of a typical barrier), and by at most 3.", "separate_reactants": {"about": "The zero of every level is the cluster alone at 1 mol/L, and the etchant together with its waters at 1 mol/L, each in the continuum. The etchant's waters are arranged as in a further search, for forms with fewer hydrogen bonds, whose softer vibrations lower the free energy. ", "cluster": {"centre": "Si2", "centre's_charge": 1.73, "centre's_neighbours": [{"atoms": "Si2–Ge5", "group": "Ge(Si)(Si)(Si), which leaves", "length_ang": 2.363, "bond_order": 0.93, "charge": -0.39}, {"atoms": "Si2–F1", "group": "F", "length_ang": 1.606, "bond_order": 0.65, "charge": -0.57, "hydrogen_bonds_accepted": 0, "angle_from_the_leaving_atom": 114}, {"atoms": "Si2–F3", "group": "F", "length_ang": 1.607, "bond_order": 0.65, "charge": -0.57, "hydrogen_bonds_accepted": 0, "angle_from_the_leaving_atom": 114}, {"atoms": "Si2–F4", "group": "F", "length_ang": 1.606, "bond_order": 0.65, "charge": -0.57, "hydrogen_bonds_accepted": 0, "angle_from_the_leaving_atom": 114}], "highest_filled_eV": -9.93, "lowest_empty_eV": 0.764}, "etchant_with_its_waters": {"molecules": "HF₂⁻ + 3 H₂O", "highest_filled_eV": -11.33, "imaginary_modes_counted_as_real_per_cm": ["52i"]}}, "mechanism": "associative: the centre takes a new group, and the bond breaks afterwards", "lowest_path_found": [{"point": "saddle 1", "what": "Between the two ends of its descents, Si2–F9 forms.", "unstable_mode_per_cm": "15i", "that_mode_mostly_changes": ["Si2–F9"], "free_energy_at_25_C_kJ_per_mol": {"ωB97M-V": 29.4, "PBE0-D3(BJ)": 36.4, "r²SCAN-D4": 26.7, "LC-ωPBE-D3(BJ)": 38.0, "ωB97M-V in C-PCM": 31.8}, "energy_without_thermal_terms_by_ωB97M-V_kJ_per_mol": -44.3, "centre": "Si2", "centre's_charge": 1.7, "centre's_neighbours": [{"atoms": "Si2–Ge5", "group": "Ge(Si)(Si)(Si), which leaves", "length_ang": 2.369, "bond_order": 0.92, "charge": -0.35}, {"atoms": "Si2–F1", "group": "F", "length_ang": 1.611, "bond_order": 0.64, "charge": -0.57, "hydrogen_bonds_accepted": 0, "angle_from_the_leaving_atom": 121}, {"atoms": "Si2–F3", "group": "F", "length_ang": 1.611, "bond_order": 0.64, "charge": -0.57, "hydrogen_bonds_accepted": 0, "angle_from_the_leaving_atom": 120}, {"atoms": "Si2–F4", "group": "F", "length_ang": 1.637, "bond_order": 0.59, "charge": -0.6, "hydrogen_bonds_accepted": 0, "angle_from_the_leaving_atom": 104}, {"atoms": "Si2–F9", "group": "F", "length_ang": 2.382, "bond_order": 0.15, "charge": -0.6, "hydrogen_bonds_accepted": 2, "angle_from_the_leaving_atom": 79}]}, {"point": "intermediate 1", "what": "an adduct", "molecules": "GeSi₄H₉F₄⁻ + HF + 3 H₂O", "free_energy_at_25_C_kJ_per_mol": {"ωB97M-V": -9.1, "PBE0-D3(BJ)": -6.8, "r²SCAN-D4": -12.8, "LC-ωPBE-D3(BJ)": -4.7, "ωB97M-V in C-PCM": -9.7}, "energy_without_thermal_terms_by_ωB97M-V_kJ_per_mol": -87.0, "centre": "Si2", "centre's_charge": 1.75, "centre's_neighbours": [{"atoms": "Si2–Ge5", "group": "Ge(Si)(Si)(Si), which leaves", "length_ang": 2.393, "bond_order": 0.85, "charge": -0.39}, {"atoms": "Si2–F1", "group": "F", "length_ang": 1.698, "bond_order": 0.51, "charge": -0.64, "hydrogen_bonds_accepted": 0, "angle_from_the_leaving_atom": 92}, {"atoms": "Si2–F3", "group": "F", "length_ang": 1.64, "bond_order": 0.6, "charge": -0.6, "hydrogen_bonds_accepted": 0, "angle_from_the_leaving_atom": 124}, {"atoms": "Si2–F4", "group": "F", "length_ang": 1.641, "bond_order": 0.6, "charge": -0.6, "hydrogen_bonds_accepted": 0, "angle_from_the_leaving_atom": 123}, {"atoms": "Si2–F9", "group": "F", "length_ang": 1.762, "bond_order": 0.44, "charge": -0.6, "hydrogen_bonds_accepted": 2, "angle_from_the_leaving_atom": 90}]}, {"point": "saddle 2", "what": "Between the two ends of its descents, Si2–F9 forms and H24 moves from F9 to O11.", "unstable_mode_per_cm": "98i", "that_mode_mostly_changes": ["Si2–F9"], "free_energy_at_25_C_kJ_per_mol": {"ωB97M-V": 8.6, "PBE0-D3(BJ)": 18.9, "r²SCAN-D4": 0.9, "LC-ωPBE-D3(BJ)": 21.9, "ωB97M-V in C-PCM": 8.7}, "energy_without_thermal_terms_by_ωB97M-V_kJ_per_mol": -73.9, "centre": "Si2", "centre's_charge": 1.75, "centre's_neighbours": [{"atoms": "Si2–Ge5", "group": "Ge(Si)(Si)(Si), which leaves", "length_ang": 2.423, "bond_order": 0.8, "charge": -0.36}, {"atoms": "Si2–F1", "group": "F", "length_ang": 1.686, "bond_order": 0.52, "charge": -0.63, "hydrogen_bonds_accepted": 0, "angle_from_the_leaving_atom": 91}, {"atoms": "Si2–F3", "group": "F", "length_ang": 1.653, "bond_order": 0.56, "charge": -0.62, "hydrogen_bonds_accepted": 0, "angle_from_the_leaving_atom": 102}, {"atoms": "Si2–F4", "group": "F", "length_ang": 1.681, "bond_order": 0.55, "charge": -0.59, "hydrogen_bonds_accepted": 1, "angle_from_the_leaving_atom": 161}, {"atoms": "Si2–F9", "group": "FH", "length_ang": 2.435, "bond_order": 0.13, "charge": -0.56, "hydrogen_bonds_accepted": 0, "angle_from_the_leaving_atom": 83}, {"atoms": "Si2–F10", "group": "F", "length_ang": 1.717, "bond_order": 0.49, "charge": -0.61, "hydrogen_bonds_accepted": 1, "angle_from_the_leaving_atom": 89}], "other_changing_bonds": [{"atoms": "F9–H24", "length_ang": 1.072, "bond_order": 0.48}, {"atoms": "O11–H24", "length_ang": 1.299, "bond_order": 0.34}]}, {"point": "intermediate 2", "what": "an adduct", "molecules": "GeSi₄H₉F₅²⁻ + H₃O⁺ + 2 H₂O", "free_energy_at_25_C_kJ_per_mol": {"ωB97M-V": -12.2, "PBE0-D3(BJ)": -3.0, "r²SCAN-D4": -23.0, "LC-ωPBE-D3(BJ)": 2.4, "ωB97M-V in C-PCM": -3.9}, "energy_without_thermal_terms_by_ωB97M-V_kJ_per_mol": -105.5, "centre": "Si2", "centre's_charge": 1.79, "centre's_neighbours": [{"atoms": "Si2–Ge5", "group": "Ge(Si)(Si)(Si), which leaves", "length_ang": 2.477, "bond_order": 0.69, "charge": -0.39}, {"atoms": "Si2–F1", "group": "F", "length_ang": 1.768, "bond_order": 0.43, "charge": -0.6, "hydrogen_bonds_accepted": 1, "angle_from_the_leaving_atom": 89}, {"atoms": "Si2–F3", "group": "F", "length_ang": 1.723, "bond_order": 0.49, "charge": -0.61, "hydrogen_bonds_accepted": 1, "angle_from_the_leaving_atom": 176}, {"atoms": "Si2–F4", "group": "F", "length_ang": 1.739, "bond_order": 0.46, "charge": -0.62, "hydrogen_bonds_accepted": 1, "angle_from_the_leaving_atom": 89}, {"atoms": "Si2–F9", "group": "F", "length_ang": 1.7, "bond_order": 0.5, "charge": -0.65, "hydrogen_bonds_accepted": 0, "angle_from_the_leaving_atom": 93}, {"atoms": "Si2–F10", "group": "F", "length_ang": 1.701, "bond_order": 0.5, "charge": -0.65, "hydrogen_bonds_accepted": 0, "angle_from_the_leaving_atom": 92}]}, {"point": "saddle 3", "what": "Between the two ends of its descents, Si2–Ge5 breaks.", "unstable_mode_per_cm": "74i", "that_mode_mostly_changes": ["Si2–Ge5"], "free_energy_at_25_C_kJ_per_mol": {"ωB97M-V": 2.1, "PBE0-D3(BJ)": 10.2, "r²SCAN-D4": -9.3, "LC-ωPBE-D3(BJ)": 32.3, "ωB97M-V in C-PCM": 12.5}, "energy_without_thermal_terms_by_ωB97M-V_kJ_per_mol": -82.9, "centre": "Si2", "centre's_charge": 2.05, "centre's_neighbours": [{"atoms": "Si2–Ge5", "group": "Ge(Si)(Si)(Si), which leaves", "length_ang": 3.399, "bond_order": 0.12, "charge": -0.58}, {"atoms": "Si2–F1", "group": "F", "length_ang": 1.656, "bond_order": 0.56, "charge": -0.62, "hydrogen_bonds_accepted": 0, "angle_from_the_leaving_atom": 76}, {"atoms": "Si2–F3", "group": "F", "length_ang": 1.674, "bond_order": 0.54, "charge": -0.59, "hydrogen_bonds_accepted": 1, "angle_from_the_leaving_atom": 78}, {"atoms": "Si2–F4", "group": "F", "length_ang": 1.627, "bond_order": 0.59, "charge": -0.61, "hydrogen_bonds_accepted": 0, "angle_from_the_leaving_atom": 174}, {"atoms": "Si2–F9", "group": "F", "length_ang": 1.653, "bond_order": 0.57, "charge": -0.61, "hydrogen_bonds_accepted": 0, "angle_from_the_leaving_atom": 80}, {"atoms": "Si2–F10", "group": "F", "length_ang": 1.682, "bond_order": 0.53, "charge": -0.6, "hydrogen_bonds_accepted": 1, "angle_from_the_leaving_atom": 88}]}, {"point": "intermediate 3", "what": "an intermediate with the bond broken and a new group on the centre", "molecules": "SiF₅⁻ + GeSi₃H₉⁻ + H₃O⁺ + 2 H₂O", "free_energy_at_25_C_kJ_per_mol": {"ωB97M-V": -17.3, "PBE0-D3(BJ)": -11.9, "r²SCAN-D4": -31.0, "LC-ωPBE-D3(BJ)": 10.7, "ωB97M-V in C-PCM": -12.2}, "energy_without_thermal_terms_by_ωB97M-V_kJ_per_mol": -96.2, "centre": "Si2", "centre's_charge": 2.1, "centre's_neighbours": [{"atoms": "Si2–Ge5", "group": "Ge(Si)(Si)(Si), which leaves", "length_ang": 4.461, "bond_order": 0, "charge": -0.58}, {"atoms": "Si2–F1", "group": "F", "length_ang": 1.639, "bond_order": 0.58, "charge": -0.58, "hydrogen_bonds_accepted": 1, "angle_from_the_leaving_atom": 66}, {"atoms": "Si2–F3", "group": "F", "length_ang": 1.625, "bond_order": 0.61, "charge": -0.59, "hydrogen_bonds_accepted": 0, "angle_from_the_leaving_atom": 58}, {"atoms": "Si2–F4", "group": "F", "length_ang": 1.626, "bond_order": 0.61, "charge": -0.6, "hydrogen_bonds_accepted": 0, "angle_from_the_leaving_atom": 169}, {"atoms": "Si2–F9", "group": "F", "length_ang": 1.666, "bond_order": 0.55, "charge": -0.63, "hydrogen_bonds_accepted": 0, "angle_from_the_leaving_atom": 79}, {"atoms": "Si2–F10", "group": "F", "length_ang": 1.697, "bond_order": 0.51, "charge": -0.61, "hydrogen_bonds_accepted": 1, "angle_from_the_leaving_atom": 100}]}, {"point": "saddle 4", "what": "Between the two ends of its descents, H29 moves from O13 to Ge5.", "unstable_mode_per_cm": "1145i", "that_mode_mostly_changes": ["O13–H29", "Ge5–H29"], "free_energy_at_25_C_kJ_per_mol": {"ωB97M-V": -13.5, "PBE0-D3(BJ)": -10.7, "r²SCAN-D4": -33.5, "LC-ωPBE-D3(BJ)": 6.6, "ωB97M-V in C-PCM": -11.8}, "energy_without_thermal_terms_by_ωB97M-V_kJ_per_mol": -85.7, "centre": "Si2", "centre's_charge": 2.1, "centre's_neighbours": [{"atoms": "Si2–Ge5", "group": "Ge(Si)(Si)(Si), which leaves", "length_ang": 4.513, "bond_order": 0, "charge": -0.46}, {"atoms": "Si2–F1", "group": "F", "length_ang": 1.626, "bond_order": 0.61, "charge": -0.6, "hydrogen_bonds_accepted": 0, "angle_from_the_leaving_atom": 168}, {"atoms": "Si2–F3", "group": "F", "length_ang": 1.625, "bond_order": 0.61, "charge": -0.6, "hydrogen_bonds_accepted": 0, "angle_from_the_leaving_atom": 60}, {"atoms": "Si2–F4", "group": "F", "length_ang": 1.635, "bond_order": 0.58, "charge": -0.58, "hydrogen_bonds_accepted": 1, "angle_from_the_leaving_atom": 61}, {"atoms": "Si2–F9", "group": "F", "length_ang": 1.666, "bond_order": 0.55, "charge": -0.63, "hydrogen_bonds_accepted": 0, "angle_from_the_leaving_atom": 101}, {"atoms": "Si2–F10", "group": "F", "length_ang": 1.702, "bond_order": 0.51, "charge": -0.6, "hydrogen_bonds_accepted": 1, "angle_from_the_leaving_atom": 79}], "other_changing_bonds": [{"atoms": "Ge5–H29", "length_ang": 1.874, "bond_order": 0.51}, {"atoms": "O13–H29", "length_ang": 1.238, "bond_order": 0.4}]}, {"point": "the products' complex", "molecules": "SiH₂OF₅⁻ + GeSi₃H₁₀ + 2 H₂O", "free_energy_at_25_C_kJ_per_mol": {"ωB97M-V": -121.1, "PBE0-D3(BJ)": -95.0, "r²SCAN-D4": -122.2, "LC-ωPBE-D3(BJ)": -105.3, "ωB97M-V in C-PCM": -116.4}, "energy_without_thermal_terms_by_ωB97M-V_kJ_per_mol": -205.4, "centre": "Si2", "centre's_charge": 2.01, "centre's_neighbours": [{"atoms": "Si2–Ge5", "group": "GeH(Si)(Si)(Si), which leaves", "length_ang": 5.058, "bond_order": 0, "charge": -0.12}, {"atoms": "Si2–F1", "group": "F", "length_ang": 1.677, "bond_order": 0.54, "charge": -0.64, "hydrogen_bonds_accepted": 0}, {"atoms": "Si2–F3", "group": "F", "length_ang": 1.716, "bond_order": 0.48, "charge": -0.61, "hydrogen_bonds_accepted": 1}, {"atoms": "Si2–F4", "group": "F", "length_ang": 1.687, "bond_order": 0.52, "charge": -0.65, "hydrogen_bonds_accepted": 0}, {"atoms": "Si2–F9", "group": "F", "length_ang": 1.688, "bond_order": 0.52, "charge": -0.65, "hydrogen_bonds_accepted": 0}, {"atoms": "Si2–F10", "group": "F", "length_ang": 1.684, "bond_order": 0.52, "charge": -0.65, "hydrogen_bonds_accepted": 0}, {"atoms": "Si2–O12", "group": "OH₂", "length_ang": 1.916, "bond_order": 0.38, "charge": -0.7, "hydrogen_bonds_accepted": 0}]}], "barrier": {"at_25_C_kJ_per_mol": {"ωB97M-V": 29.4, "PBE0-D3(BJ)": 36.4, "r²SCAN-D4": 26.7, "LC-ωPBE-D3(BJ)": 38.0, "ωB97M-V in C-PCM": 31.8}, "range_over_the_methods_kJ_per_mol": 11.3, "that_range_as_percent_of_ωB97M-V's_barrier": 38, "by_ωB97M-V_it_runs": "from the separate reactants to saddle 1", "its_parts_by_ωB97M-V_kJ_per_mol": {"energy_in_a_vacuum": -84.2, "the_continuum": 39.9, "zero_point_energy": 9.8, "thermal_enthalpy": -4.2, "minus_T_times_entropy": 68.1}, "the_same_rise_by_the_structures'_B3LYP-D4_kJ_per_mol": 38.6}, "rates": [{"celsius": 25, "barrier_by_ωB97M-V_kJ_per_mol": 29.4, "log10_of_the_rate_per_second_with_1_mol_per_L_of_etchant": {"ωB97M-V": 7.6, "PBE0-D3(BJ)": 6.4, "r²SCAN-D4": 8.1, "LC-ωPBE-D3(BJ)": 6.1, "ωB97M-V in C-PCM": 7.2}, "log10_of_the_dilute_rate_constant_from_the_separate_reactants_by_ωB97M-V_L_per_mol_s": 7.6}, {"celsius": 80, "barrier_by_ωB97M-V_kJ_per_mol": 41.2, "log10_of_the_rate_per_second_with_1_mol_per_L_of_etchant": {"ωB97M-V": 6.8, "PBE0-D3(BJ)": 5.7, "r²SCAN-D4": 7.2, "LC-ωPBE-D3(BJ)": 5.5, "ωB97M-V in C-PCM": 6.4}}], "no_reactants'_complex": "By ωB97M-V at 25 °C, the lowest that was found lies above both the separate reactants and a saddle or held point that leads on from it, so it's left out, and the path starts from the separate reactants.", "other_minima": [{"point": "intermediate 4", "what": "an adduct", "molecules": "GeSi₄H₁₁OF₄⁻ + HF + 2 H₂O", "free_energy_at_25_C_kJ_per_mol": {"ωB97M-V": -1.0, "PBE0-D3(BJ)": 6.5, "r²SCAN-D4": -7.4, "LC-ωPBE-D3(BJ)": 8.1, "ωB97M-V in C-PCM": -0.2}, "energy_without_thermal_terms_by_ωB97M-V_kJ_per_mol": -86.8, "centre": "Si2", "centre's_charge": 1.77, "centre's_neighbours": [{"atoms": "Si2–Ge5", "group": "Ge(Si)(Si)(Si), which leaves", "length_ang": 2.468, "bond_order": 0.72, "charge": -0.39}, {"atoms": "Si2–F1", "group": "F", "length_ang": 1.73, "bond_order": 0.46, "charge": -0.61, "hydrogen_bonds_accepted": 1, "angle_from_the_leaving_atom": 90}, {"atoms": "Si2–F3", "group": "F", "length_ang": 1.688, "bond_order": 0.53, "charge": -0.64, "hydrogen_bonds_accepted": 0, "angle_from_the_leaving_atom": 176}, {"atoms": "Si2–F4", "group": "F", "length_ang": 1.686, "bond_order": 0.52, "charge": -0.64, "hydrogen_bonds_accepted": 0, "angle_from_the_leaving_atom": 92}, {"atoms": "Si2–F9", "group": "F", "length_ang": 1.7, "bond_order": 0.5, "charge": -0.64, "hydrogen_bonds_accepted": 0, "angle_from_the_leaving_atom": 90}, {"atoms": "Si2–O12", "group": "OH₂", "length_ang": 1.965, "bond_order": 0.36, "charge": -0.7, "hydrogen_bonds_accepted": 0, "angle_from_the_leaving_atom": 89}]}], "net_reaction": {"about": "That bond's reaction with the neutral reagent, between separate molecules in the continuum with no explicit water, each at 1 mol/L but for water, which is pure. Against eight measured equilibria, ωB97M-V's net reactions are 28 kJ/mol (109%) too favourable for the four in which HF replaces a borate's OH, and 6 (47%) off on average for the rest. Against the NBS tables (Wagman et al., J. Phys. Chem. Ref. Data 11, Suppl. 2, 1982), ωB97M-V in SMD hydrates a lone HF 14 kJ/mol (43%) too weakly, and a water 4 kJ/mol (16%) too strongly, which by itself makes the side with HF too high.", "smiles": "F + F[Si](F)(F)[Ge]([SiH3])([SiH3])[SiH3] >> F[Si](F)(F)F + [SiH3][GeH]([SiH3])[SiH3]", "free_energy_at_25_C_kJ_per_mol": {"ωB97M-V": -104.4, "PBE0-D3(BJ)": -90.8, "r²SCAN-D4": -109.5, "LC-ωPBE-D3(BJ)": -92.3, "CCSD(T)": -109.4, "ωB97M-V in C-PCM": -107.3}, "energy_without_thermal_terms_by_ωB97M-V_kJ_per_mol": -90.8}, "other_saddles_or_held_points": {"about": "These are the structures' own B3LYP-D4 energies, with no thermal terms, above the separate reactants. None is on the paths above.", "list": [{"between": ["intermediate 4", "intermediate 1"], "is_a_saddle": true, "energy_kJ_per_mol": -50.9, "changing_bonds_ang": ["Si–O 2.46"]}, {"between": ["the products' complex", "an intermediate with the bond broken and a new group on the centre"], "is_a_saddle": true, "energy_kJ_per_mol": -45.5, "changing_bonds_ang": ["Ge–H 1.91", "O–H 1.20"]}, {"between": ["an intermediate with the bond broken and a new group on the centre", "an intermediate with the bond broken and a new group on the centre"], "is_a_saddle": true, "energy_kJ_per_mol": -32.8, "changing_bonds_ang": ["O–H 1.22", "O–H 1.19"]}, {"between": ["intermediate 4", "an intermediate with the bond broken and a new group on the centre"], "is_a_saddle": true, "energy_kJ_per_mol": -24.1, "changing_bonds_ang": ["Si–Ge 3.71"]}, {"between": ["intermediate 4", "an intermediate with the bond broken and a new group on the centre"], "is_a_saddle": true, "energy_kJ_per_mol": -22.6, "changing_bonds_ang": ["Si–Ge 3.49", "F–H 1.06", "O–H 1.31"]}]}, "starts_in_the_search": 8690, "doubts": ["Some of these results are doubtful; see the notes after them."], "series": ["SiF₃ bound to a larger piece of Si or SiGe, in which what changes is the group that leaves", "SiF₃–Ge(SiH₃)₃ with each etchant"], "structures_ang": {"the separate cluster": ["F 2.058 0.476 2.458", "Si 2.004 -0.116 0.966", "F 2.585 -1.608 1.106", "F 3.147 0.687 0.173", "Ge -0.124 0.006 -0.054", "Si -0.904 2.239 0.319", "Si -1.477 -1.647 1.029", "Si 0.245 -0.470 -2.372", "H -2.232 2.390 -0.324", "H 0.051 3.207 -0.275", "H -1.024 2.487 1.777", "H -1.563 -1.350 2.480", "H -2.834 -1.613 0.431", "H -0.876 -2.989 0.828", "H -1.061 -0.440 -3.075", "H 0.857 -1.814 -2.514", "H 1.148 0.554 -2.952"], "saddle 1": ["F 1.536 0.063 -1.257", "Si 1.272 -0.773 0.094", "F 0.929 -2.297 -0.301", "F 2.826 -0.977 0.565", "Ge 0.246 0.241 1.973", "Si -2.006 -0.522 2.167", "Si 1.592 -0.332 3.867", "Si 0.350 2.601 1.606", "F -0.960 -0.514 -0.694", "F -1.699 -2.186 -2.129", "O -1.305 1.643 -2.217", "O 0.203 0.768 -4.430", "O 0.385 -2.010 -3.921", "H -2.417 -0.432 3.595", "H -2.923 0.326 1.368", "H -2.119 -1.938 1.741", "H 0.962 0.188 5.108", "H 1.722 -1.808 3.981", "H 2.948 0.259 3.734", "H -0.193 3.310 2.792", "H -0.449 2.976 0.412", "H 1.759 3.021 1.396", "H -1.379 -1.453 -1.471", "H -0.918 2.407 -1.763", "H -1.178 0.888 -1.594", "H -0.311 1.108 -3.664", "H 0.293 -0.194 -4.256", "H -0.351 -2.152 -3.289", "H 1.185 -2.212 -3.413"], "intermediate 1": ["F 3.149 -1.191 1.789", "Si 2.277 -0.764 0.396", "F 2.477 -2.270 -0.223", "F 3.459 0.282 -0.049", "Ge 0.371 -0.109 1.685", "Si -1.692 -0.539 0.558", "Si 0.402 -1.195 3.811", "Si 0.497 2.247 2.073", "F 1.425 -0.336 -1.086", "F -3.680 0.541 -3.247", "O -0.094 -1.902 -2.778", "O -1.298 0.387 -3.677", "O 0.319 1.962 -2.125", "H -2.829 -0.452 1.514", "H -1.921 0.450 -0.525", "H -1.696 -1.900 -0.041", "H -0.855 -0.928 4.562", "H 0.537 -2.668 3.652", "H 1.541 -0.710 4.635", "H 0.364 2.994 0.794", "H 1.799 2.610 2.693", "H -0.592 2.693 2.984", "H -2.680 0.474 -3.407", "H 0.495 -1.456 -2.136", "H -0.688 -2.441 -2.233", "H -0.786 1.039 -3.134", "H -0.936 -0.492 -3.396", "H 0.765 1.222 -1.665", "H -0.130 2.453 -1.420"], "saddle 2": ["F 1.131 1.393 2.241", "Si 1.118 1.123 0.577", "F 2.757 1.151 0.364", "F 0.843 2.767 0.358", "Ge 0.704 -1.240 0.909", "Si 1.641 -2.514 -0.885", "Si -1.594 -1.864 1.057", "Si 1.743 -2.023 2.915", "F -1.289 1.273 0.909", "F 0.742 0.929 -1.088", "O -2.467 1.947 -1.035", "O -1.359 0.067 -2.627", "O -0.840 4.067 -1.404", "H 1.592 -3.980 -0.623", "H 3.069 -2.153 -1.108", "H 0.917 -2.268 -2.162", "H -2.236 -1.306 2.278", "H -1.734 -3.347 1.133", "H -2.370 -1.414 -0.127", "H 3.178 -1.626 2.966", "H 1.081 -1.454 4.122", "H 1.691 -3.507 3.041", "H -1.974 2.775 -1.287", "H -1.841 1.568 0.039", "H -1.200 0.313 -3.550", "H -2.198 1.274 -1.716", "H -0.514 0.249 -2.166", "H -0.442 4.138 -2.286", "H -0.147 3.662 -0.844"], "intermediate 2": ["F -0.157 -0.719 -1.472", "Si 1.174 0.302 -0.914", "F 2.251 -0.719 -1.790", "F 1.373 -0.748 0.459", "Ge -0.459 1.641 0.380", "Si -2.295 0.380 1.255", "Si -1.516 3.392 -0.861", "Si 0.443 2.748 2.299", "F 2.484 1.248 -0.387", "F 0.972 1.273 -2.296", "O 0.157 -2.928 1.422", "O -0.194 -3.237 -1.083", "O 2.223 -3.401 -1.855", "H -1.831 -0.725 2.146", "H -3.255 1.191 2.059", "H -3.090 -0.261 0.168", "H -0.518 4.375 -1.375", "H -2.237 2.854 -2.051", "H -2.517 4.176 -0.079", "H 1.126 1.784 3.211", "H 1.462 3.768 1.918", "H -0.579 3.458 3.124", "H -0.650 -2.704 1.911", "H 0.599 -2.066 1.240", "H -0.133 -3.243 -0.053", "H 2.345 -2.422 -1.891", "H -0.296 -2.258 -1.298", "H 0.762 -3.442 -1.422", "H 2.359 -3.717 -2.762"], "saddle 3": ["F -0.705 3.240 0.530", "Si 0.861 2.734 0.709", "F 0.899 2.403 -0.932", "F 1.591 4.188 0.732", "Ge -0.919 -0.156 0.521", "Si -0.996 -2.552 0.161", "Si -2.177 0.281 -1.491", "Si -2.841 -0.116 1.983", "F 0.582 2.474 2.317", "F 2.252 1.799 0.849", "O 2.786 -1.557 -1.008", "O 2.401 -0.851 1.366", "O 1.645 0.203 -2.391", "H -2.346 -3.171 -0.034", "H -0.211 -2.959 -1.048", "H -0.382 -3.326 1.287", "H -1.341 0.066 -2.718", "H -2.646 1.698 -1.593", "H -3.403 -0.547 -1.727", "H -3.318 1.280 2.242", "H -2.532 -0.669 3.340", "H -4.064 -0.861 1.540", "H 3.737 -1.538 -1.212", "H 2.659 -1.287 0.007", "H 2.310 -0.824 -1.593", "H 1.425 -0.915 1.432", "H 1.399 0.974 -1.835", "H 0.802 -0.131 -2.741", "H 2.531 0.120 1.309"], "intermediate 3": ["F 1.499 0.698 -2.108", "Si 0.344 1.821 -2.409", "F -0.906 2.058 -1.398", "F 0.497 2.762 -3.726", "Ge -0.716 -1.088 0.803", "Si -0.179 -2.818 -0.788", "Si -1.433 -2.614 2.532", "Si -2.931 -0.667 -0.057", "F -0.528 0.694 -3.271", "F 1.252 2.944 -1.516", "O 0.931 3.377 1.155", "O 3.392 0.458 -0.067", "O 1.612 0.974 1.709", "H 0.139 -2.270 -2.142", "H 1.035 -3.596 -0.386", "H -1.235 -3.853 -1.029", "H -0.280 -3.289 3.207", "H -2.340 -3.729 2.111", "H -2.168 -1.917 3.634", "H -3.902 -1.799 0.088", "H -3.595 0.493 0.616", "H -2.941 -0.336 -1.514", "H 0.965 3.351 0.175", "H 0.007 3.576 1.377", "H 4.105 1.116 -0.112", "H 1.299 1.941 1.530", "H 2.877 0.580 -0.888", "H 0.835 0.352 1.439", "H 2.365 0.780 1.036"], "saddle 4": ["F 0.715 1.057 4.890", "Si 0.164 0.534 3.453", "F -1.313 0.978 2.938", "F 1.129 -0.379 2.501", "Ge -1.001 -0.145 -0.855", "Si 0.056 -0.816 -2.909", "Si -0.888 -2.234 0.327", "Si -3.310 -0.153 -1.521", "F -0.461 -0.839 4.159", "F 0.816 1.927 2.724", "O 2.640 1.989 -1.039", "O 2.827 -0.447 0.172", "O 0.347 2.475 0.133", "H 0.042 0.274 -3.931", "H 1.495 -1.154 -2.688", "H -0.547 -2.010 -3.574", "H -1.570 -3.346 -0.402", "H -1.529 -2.172 1.671", "H 0.517 -2.684 0.541", "H -4.226 0.053 -0.360", "H -3.754 -1.421 -2.176", "H -3.617 0.942 -2.489", "H 2.759 1.077 -0.667", "H 2.514 1.863 -1.992", "H 1.240 2.368 -0.336", "H 2.443 -1.131 -0.400", "H 2.225 -0.401 0.937", "H 0.533 2.355 1.094", "H -0.246 1.441 -0.202"], "the products' complex": ["F -4.477 -0.691 0.864", "Si -2.934 -0.938 1.470", "F -2.225 -0.439 -0.011", "F -3.517 -1.441 2.971", "Ge 1.320 1.186 -0.255", "Si 2.758 -0.177 -1.593", "Si 2.570 3.039 0.597", "Si -0.524 1.982 -1.551", "F -2.780 0.641 2.044", "F -2.855 -2.537 0.946", "O -0.849 -2.140 -1.591", "O -1.163 -1.215 2.146", "O 0.392 -2.761 0.743", "H 1.981 -1.208 -2.331", "H 3.769 -0.865 -0.747", "H 3.471 0.669 -2.586", "H 3.098 3.851 -0.530", "H 1.717 3.913 1.445", "H 3.719 2.569 1.415", "H -1.586 2.553 -0.685", "H -1.098 0.911 -2.403", "H -0.027 3.062 -2.446", "H -0.546 -1.819 1.607", "H -1.402 -1.481 -1.116", "H -0.326 -1.623 -2.223", "H -0.680 -0.384 2.287", "H 1.303 -2.430 0.768", "H 0.821 0.355 0.943", "H 0.070 -2.582 -0.178"], "intermediate 4": ["F -1.429 0.778 -0.967", "Si -0.694 -0.685 -1.526", "F -0.940 -0.160 -3.111", "F -2.150 -1.534 -1.518", "Ge -0.198 -1.334 0.803", "Si 1.811 -0.425 1.726", "Si -1.905 -0.736 2.367", "Si 0.051 -3.698 1.069", "F 0.229 -1.995 -2.095", "F 0.370 4.363 -0.994", "O 0.985 2.564 -2.962", "O 0.970 0.361 -1.564", "O -0.485 2.733 0.563", "H 2.999 -0.765 0.893", "H 1.750 1.065 1.796", "H 2.102 -0.899 3.110", "H -3.229 -1.286 1.956", "H -1.641 -1.242 3.745", "H -2.066 0.741 2.475", "H 0.186 -4.125 2.492", "H 1.257 -4.205 0.354", "H -1.121 -4.433 0.512", "H 0.016 3.680 -0.315", "H 0.758 3.289 -2.339", "H 0.274 2.567 -3.623", "H 1.730 -0.166 -1.862", "H 0.957 1.204 -2.129", "H -0.821 1.969 0.035", "H 0.234 2.374 1.109"]}, "notes_on_the_results": {"doubts": ["For saddle 1: the surface is so flat that the vibrations don't confirm it as a saddle."]}, "run_times": ["search by a learned potential (OrbMol-v2) plus a model of solvation (29 atoms): 855 s on 32 vCPUs (AMD EPYC).", "convergence of saddles, with the descents to their ends, by B3LYP-D4 in C-PCM water, in PySCF, 9 runs (29 atoms): 573 to 2,512 s each on 16 vCPUs (AMD EPYC, Intel Xeon).", "relaxation of the lowest candidates by B3LYP-D4 in C-PCM water, in PySCF, 7 runs (29 atoms): 181 to 846 s each on 16 vCPUs (AMD EPYC).", "vibrations by B3LYP-D4 in C-PCM water, in PySCF, 10 runs (29 atoms): 692 to 1,360 s each on 32 vCPUs (AMD EPYC, Intel Xeon).", "def2-TZVPD single points in PySCF, in four functionals in SMD water, and in ωB97M-V also in C-PCM and a vacuum, 12 runs (29 atoms): 755 to 990 s each on 8 vCPUs (AMD EPYC, Intel Xeon).", "search by a learned potential (OrbMol-v2) plus a model of solvation, 3 runs (12 to 17 atoms): 23 to 333 s each on 16 vCPUs (AMD EPYC).", "relaxation of the lowest candidates by B3LYP-D4 in C-PCM water, in PySCF (17 atoms): 310 s on 8 vCPUs (AMD EPYC).", "vibrations by B3LYP-D4 in C-PCM water, in PySCF, 2 runs (14 to 17 atoms): 105 to 290 s each on 16 vCPUs (AMD EPYC).", "relaxation of the lowest candidates by B3LYP-D4 in C-PCM water, in PySCF, 4 runs (2 to 14 atoms): 12 to 105 s each on 4 vCPUs (AMD EPYC, Intel Xeon).", "vibrations by B3LYP-D4 in C-PCM water, in PySCF, 3 runs (2 to 12 atoms): 7 to 189 s each on 4 vCPUs (AMD EPYC).", "search by a learned potential (OrbMol-v2) plus a model of solvation, 2 runs (2 to 5 atoms): 11 to 22 s each on 4 vCPUs (AMD EPYC, Intel Xeon).", "def2-TZVPD single points in PySCF, in four functionals in SMD water, and in ωB97M-V also in C-PCM and a vacuum, 5 runs (2 to 17 atoms): 11 to 271 s each on 4 vCPUs (AMD EPYC, Intel Xeon)."]}